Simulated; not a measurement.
{"material": "amorphous Ge₂₅As₁₄Se₅₅Te₆", "nominal_atomic_percent": {"As": 14.0, "Ge": 25.0, "Se": 55.0, "Te": 6.0}, "how_its_cells_were_made": "A learned potential (a NEP) cooled 6 melts of about 100 atoms (starting temperature 1200 K) at 0.7 K/ps, under 0.3 GPa, and another, PET-MAD, annealed them. VASP, in r²SCAN+rVV10 without spin, then relaxed each glass's atoms and volume at 0 K. The melts were cooled under a load, which was chosen to bring six trial glasses near their measured densities. So fast a quench leaves more disorder than a real glass has, and the composition may really crystallise or unmix.", "cell": "Number 3 of 6. One cell's values scatter about the glass's.", "atoms_in_the_cell": {"As": 14, "Ge": 25, "Se": 55, "Te": 6}, "structure": {"method": "A learned potential's quench, last relaxed in r²SCAN+rVV10 by our DFT code.", "cubic_cell_side_angstrom": 14.409, "positions_angstrom": {"As": [[2.96, 10.45, 9.23], [10.55, 12.58, 2.95], [1.52, 9.18, 7.57], [4.28, 2.58, 3.45], [0.07, 12.49, 2.67], [7.05, 8.85, 10.73], [5.33, 14.39, 11.88], [14.28, 11.11, 10.09], [6.6, 1.41, 3.62], [9.44, 1.48, 10.64], [1.41, 4.31, 12.67], [14.06, 8.54, 4.29], [11.02, 2.08, 13.85], [9.4, 9.91, 10.85]], "Ge": [[12.3, 5.13, 0.4], [9.98, 13.18, 12.87], [10.6, 7.01, 6.85], [6.08, 7.54, 0.02], [3.57, 9.43, 6.28], [3.72, 3.79, 11.65], [11.89, 9.14, 2.89], [2.03, 4.32, 5.95], [1.64, 12.56, 13.28], [12.36, 2.98, 11.95], [7.76, 12.36, 5.62], [13.89, 9.84, 13.4], [1.22, 13.03, 7.25], [14.22, 1.19, 6.56], [14.06, 6.21, 3.45], [6.75, 6.44, 11.28], [3.19, 9.67, 3.35], [6.76, 13.18, 0.59], [7.32, 13.6, 8.47], [12.32, 8.59, 9.75], [4.05, 4.51, 0.55], [8.06, 5.94, 8.03], [10.44, 5.45, 3.52], [4.63, 4.7, 8.28], [6.56, 10.05, 2.63]], "Se": [[10.19, 5.87, 1.2], [6.23, 12.63, 10.35], [12.68, 2.87, 0.99], [0.12, 3.45, 7.11], [4.05, 7.84, 4.58], [1.67, 4.94, 3.68], [12.5, 4.59, 4.26], [8.99, 13.88, 4.29], [1.19, 13.77, 1.01], [13.71, 12.15, 12.22], [12.13, 5.32, 12.44], [1.9, 10.18, 13.68], [8.19, 1.41, 8.57], [10.6, 7.89, 11.26], [8.88, 8.2, 7.96], [4.91, 9.38, 8.24], [11.81, 14.22, 14.07], [5.27, 3.2, 13.34], [6.07, 6.17, 6.9], [9.91, 4.76, 7.06], [2.58, 5.95, 7.56], [3.99, 2.95, 5.82], [10.29, 13.63, 10.57], [7.12, 7.78, 2.17], [3.74, 2.24, 9.87], [8.16, 0.15, 13.67], [4.49, 10.43, 1.51], [3.46, 11.4, 4.93], [4.86, 12.77, 13.59], [0.11, 8.75, 10.69], [5.06, 4.69, 2.66], [7.08, 10.17, 4.95], [4.39, 6.02, 10.68], [7.53, 5.97, 13.45], [8.08, 11.38, 1.38], [8.07, 4.88, 10.14], [1.91, 3.48, 0.47], [8.76, 3.94, 4.23], [1.02, 9.31, 2.45], [3.29, 12.62, 8.25], [0.27, 2.43, 11.7], [11.12, 10.94, 4.53], [6.04, 13.8, 6.46], [11.94, 10.9, 9.42], [14.04, 6.55, 1.04], [1.56, 0.09, 5.39], [12.12, 0.43, 5.68], [12.77, 7.36, 7.73], [14.26, 0.01, 8.63], [9.99, 10.8, 13.06], [11.4, 2.63, 9.79], [8.86, 11.96, 7.69], [3.79, 6.79, 14.4], [10.16, 7.6, 4.57], [5.4, 0.05, 2.04]], "Te": [[12.6, 0.13, 3.21], [8.15, 2.75, 1.99], [5.87, 9.61, 12.87], [2.77, 0.27, 11.49], [14.36, 10.93, 6.49], [12.76, 11.2, 1.16]]}}, "density": {"method": "The volume that VASP's r²SCAN+rVV10 gave after the learned potential's quench.", "known_error": "It was about 4% under the measured density in 32 chalcogenide glasses and films.", "g_per_cm3": 4.43}, "thermal_conductivity": {"method": "Calculated by the harmonic theory of Allen and Feldman, in r²SCAN+rVV10 without spin, by our plane-wave PAW DFT code. That relaxed the cell's atoms again at its volume, to 0.003 eV/Å, and found its force constants by perturbation theory, at 300 eV and Γ. They were interpolated to 4×4×4 wavevectors, with the long-ranged forces of the Born charges. A mode's diffusivity sums its couplings to the others by the heat flux, and we gave that sum's delta function a Gaussian's standard deviation of 0.4 meV, which is four spacings of the lower half of the modes. The modes have Bose–Einstein statistics, and the structure is frozen at every temperature. Anharmonicity, the long free paths of sound waves, any electrons' heat and a film's interfaces are left out.", "known_error": "It usually reads low, and it failed its check on changes. For about 35 chalcogenide glasses and films at room temperature, it gave a median of about 0.75 of the measured value, and 0.6 to 1.15 for eight in ten. Most bulk selenides read about 0.7, as did Ge₂Sb₂Te₅, the best-measured film, while one laboratory's films and two Te-rich glasses mostly read high. It followed the changes among bulk Ge–Ga–Se glasses, but among like tellurides it did worse than assuming none. Other temperatures are unchecked, and many such glasses soften or crystallise below 600 K.", "at_300_k_w_per_m_k": 0.16, "along_x_y_and_z_at_300_k_w_per_m_k": [0.153, 0.155, 0.172], "by_temperature_w_per_m_k": {"100 K": 0.142, "150 K": 0.152, "200 K": 0.156, "250 K": 0.159, "300 K": 0.16, "400 K": 0.161, "500 K": 0.162, "600 K": 0.163}}, "dielectric_response": {"method": "Perturbation theory in r²SCAN+rVV10 by our DFT code, on one shifted k-point, with the ions' part from the harmonic modes at Γ. One soft mode can dominate that part in a cell.", "known_error": "These weren't checked against measurements, and defect levels in a quenched cell's gap can inflate them. In 99 chalcogenide cells the electronic constant was a median 6% above that of a method in VASP, and the static one 9%.", "electronic_dielectric_constant": 8.06, "static_dielectric_constant": 11.9, "mean_born_charges_e": {"As": 1.13, "Ge": 2.44, "Se": -1.36, "Te": -0.38}}, "run_times": ["r²SCAN+rVV10 relaxation, perturbation theory with a field and Allen–Feldman sums in our DFT code (100 atoms): 960 s on 16 vCPUs (AMD EPYC)."]}